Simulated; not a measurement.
{"formula": "PrTeCl", "space_group": "P4/nmm", "property": "Bader charges", "method": {"name": "r²SCAN+rVV10, with Bader's analysis of the density", "program": "our DFT code", "known_error": "In our tests on ten compounds of lanthanides with 4f in the core, our DFT code's charge on the lanthanide was 0.03 to 0.08 e higher than VASP's, and no other element's differed by more."}, "notes": ["A Bader charge is not an oxidation state: in a salt it's usually smaller, and in an alloy it also counts how the atoms share the space.", "Our own script averages the atoms' charges, and gives any maximum of the density on a bond between two like atoms of a non-metal or metalloid to those atoms.", "The values leave out spin–orbit coupling.", "The remaining notes are on the crystal's structure and ground state.", "Pr is calculated as trivalent, with its 4f electrons held in the core, so their moment and levels are left out. Its PAW file is pslibrary's, regenerated with an added f projector that was set by agreement with VASP.", "With spin–orbit coupling a gap in r²SCAN+rVV10 is usually too narrow, so it needn't be nearer the real one than the gap without.", "The ground state's values with spin–orbit coupling are our DFT code's without it, plus the changes that VASP finds in r²SCAN, since our DFT code can't add it with our PAW files that hold 4f electrons in the core."], "caution": "The crystal's structure or ground state is in some doubt; see the notes after the results.", "values": {"mean_charges_e": {"Pr": 1.91, "Te": -1.13, "Cl": -0.78}, "mean_basin_volumes_Å3": {"Pr": 20.3, "Te": 39.2, "Cl": 23.3}}, "structure": {"origin_choice": 2, "cell": {"a": 4.484, "c": 8.239}, "sites": [["Pr", "2c", 0.25, 0.25, 0.2397], ["Te", "2c", 0.25, 0.25, 0.6363], ["Cl", "2a", 0.75, 0.25, 0]], "relaxed_in": "r²SCAN+rVV10", "starting_structure": "a calculated one from the Materials Project"}, "ground_state": {"method": "r²SCAN+rVV10", "program": "our DFT code", "energy_above_hull_meV_per_atom": 0, "magnetic_order_without_4f_moments": "none"}, "notes_on_the_results": {"notes": ["The remaining notes are on the crystal's structure and ground state.", "The ground state's band edges weren't searched for again with spin–orbit coupling, so its gap with that may be too wide.", "At its size, the gap in r²SCAN+rVV10 is typically 20 to 40% too narrow, by our tests, and can be under half the real one."]}, "run_times": {"this_property": ["Our DFT code, r²SCAN+rVV10 single point with Bader charges (6 atoms, 216 k-points): 14 s on 4 vCPUs (AMD EPYC)."]}}